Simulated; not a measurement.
{"material": "amorphous Hf₀.₈Er₀.₂O₁.₉ on GaN", "family": "amorphous insulators on GaN and silicon carbide", "design": {"channel": "GaN", "host": "Hf", "guest": "Er", "share": 0.2, "nitrogen": 0}, "what": "one cell of amorphous Hf₀.₈Er₀.₂O₁.₉", "formula": "Er6Hf24O57", "method": "Quenched from the melt with the learned potential PET-MAD, which also gave the vibrations, and relaxed with its cell in r²SCAN (our DFT code). The gap with vibrations is from one snapshot, so its difference from the gap at rest is noisy. A gap is at Γ. It passes over one filled level for every 20 anions, and up to as many empty ones that are spread over fewer than ten atoms. The optical permittivity is from r²SCAN in VASP.", "check_against_measurements": {"summary": "Barriers for holes were compared with 18 photoemission values from three groups, mostly of simple oxides on GaN. A change of insulator within one group's values was 0.63 eV off, against 1.03 eV for predicting no change, but among the metal oxides alone it was hardly better than predicting no change. Barriers for electrons failed the same check (1.6 eV off, no better than no change), and oxynitrides, the interface's own dipole and the other properties are unchecked.", "properties": {"barrier for holes": {"bar": "missed, with an error in a change of 0.63 eV, where 0.5 was allowed and predicting no change gives 1.03", "least_change_taken_as_resolved": "0.65 eV"}}, "failed": {"barrier for electrons": "an error in a change of 1.63 eV, against a bar of 0.50 and 1.60 for predicting no change"}}, "known_limit": "Against 12 measured cases on GaN and SiC, ten of this method's conduction edges were within about 0.8 eV, as often high as low. MgO's was about 3 eV too low, and that of an oxide of Al and Ti 1.5 eV too high. So a change in the barrier for electrons between insulators was no better than predicting none. Where our DFT code holds a lanthanide's 4f shell in the core, it uses pslibrary's PAW files with an added f projector. That projector was set by agreement with VASP, so a repeat in VASP isn't wholly independent.", "caveats": ["The learned potential treated Er as Y. DFT has Er with its 4f shell in the core, so the edges leave out any 4f levels.", "By our own rule, a cell is partly crystallised if its cations' strongest Bragg peak is over half a perfect crystal's. Glassy ones have 0.15 to 0.4 of it, and some lie between.", "The hybrid's gaps of these glasses can miss those of real films by about 2 eV either way. Silica's is 9.9 eV against a measured 8.9 (Afanas'ev and Stesmans, 2000), and MgO's barriers on GaN are 2.3 eV for holes and 0.1 for electrons, against a measured 1.2 and 2.8 (Supardan and colleagues, 2019)."], "quench_ps": 13.8, "partly_crystallised": true, "density_g_cm3": 9.08, "optical_permittivity_zz": 4.085, "gap_ev": {"r2scan": 4.707, "hse06": 5.794, "dielectric_dependent_pbe0": 6.505, "dielectric_dependent_pbe0_with_vibrations": 6.192}, "cations": {"Er": {"anions_around": 7.5, "median_bond_angstrom": 2.273}, "Hf": {"anions_around": 6.167, "median_bond_angstrom": 2.094}}, "largest_force_left_ev_angstrom": 0.015, "structure_from_learned_potential": {"lattice_angstrom": [[10.442, 0.0, 0.0], [0.0, 10.442, 0.0], [0.0, 0.0, 10.442]], "sites_fractional": [["O", 0.2675, 0.7881, 0.2718], ["Er", 0.0852, 0.999, 0.8502], ["O", 0.4574, 0.5485, 0.9981], ["O", 0.5051, 0.7546, 0.2119], ["Hf", 0.7635, 0.3276, 0.3122], ["O", 0.9325, 0.3592, 0.1832], ["O", 0.9373, 0.6239, 0.4051], ["O", 0.0885, 0.428, 0.6195], ["Hf", 0.9487, 0.1822, 0.082], ["O", 0.9029, 0.0205, 0.993], ["Hf", 0.1532, 0.0032, 0.3175], ["Hf", 0.364, 0.864, 0.099], ["O", 0.5211, 0.5958, 0.7388], ["O", 0.5809, 0.2392, 0.2619], ["Hf", 0.6829, 0.6958, 0.2458], ["Hf", 0.1313, 0.6804, 0.8627], ["O", 0.4356, 0.21, 0.4933], ["Er", 0.8621, 0.5123, 0.0478], ["O", 0.7262, 0.504, 0.2298], ["O", 0.7306, 0.7011, 0.0495], ["O", 0.7551, 0.8579, 0.5544], ["O", 0.3069, 0.031, 0.2046], ["Er", 0.9279, 0.1501, 0.5795], ["O", 0.3952, 0.7802, 0.5445], ["O", 0.4459, 0.204, 0.9322], ["Hf", 0.2947, 0.1745, 0.051], ["Hf", 0.2618, 0.4956, 0.594], ["O", 0.5923, 0.3588, 0.6905], ["O", 0.517, 0.0194, 0.6606], ["O", 0.745, 0.1594, 0.4747], ["O", 0.537, 0.9989, 0.0941], ["Hf", 0.8914, 0.8454, 0.0777], ["Hf", 0.3999, 0.6791, 0.3716], ["O", 0.0222, 0.5295, 0.9052], ["Hf", 0.2476, 0.1854, 0.5608], ["O", 0.0704, 0.8582, 0.431], ["O", 0.4705, 0.8125, 0.9417], ["Hf", 0.6061, 0.5333, 0.5806], ["O", 0.6911, 0.1487, 0.7748], ["O", 0.2454, 0.3482, 0.4379], ["O", 0.1457, 0.5155, 0.2398], ["O", 0.2587, 0.9981, 0.5024], ["O", 0.1144, 0.1597, 0.7014], ["Hf", 0.9357, 0.5273, 0.5652], ["O", 0.876, 0.3414, 0.6769], ["O", 0.7587, 0.8772, 0.227], ["O", 0.8946, 0.3031, 0.9417], ["O", 0.776, 0.5989, 0.6439], ["Hf", 0.0736, 0.7025, 0.2982], ["O", 0.9505, 0.6747, 0.152], ["Hf", 0.6384, 0.0463, 0.2427], ["Hf", 0.0867, 0.3389, 0.3138], ["O", 0.9265, 0.3613, 0.4266], ["O", 0.4188, 0.5233, 0.258], ["O", 0.1163, 0.1783, 0.9634], ["O", 0.6918, 0.817, 0.8113], ["O", 0.9738, 0.7998, 0.9002], ["O", 0.8036, 0.1517, 0.2119], ["Er", 0.0996, 0.3484, 0.8239], ["Hf", 0.7533, 0.3246, 0.8137], ["O", 0.043, 0.8975, 0.1913], ["O", 0.2579, 0.5666, 0.769], ["Hf", 0.8535, 0.8049, 0.7043], ["Hf", 0.5699, 0.8747, 0.5458], ["Er", 0.4363, 0.4045, 0.8464], ["Hf", 0.5913, 0.6704, 0.9056], ["O", 0.6356, 0.3884, 0.4493], ["Hf", 0.2987, 0.5121, 0.1036], ["O", 0.098, 0.1718, 0.2078], ["O", 0.2351, 0.6937, 0.0307], ["O", 0.5991, 0.6827, 0.4336], ["Hf", 0.4409, 0.3475, 0.3486], ["O", 0.0882, 0.1577, 0.4391], ["Hf", 0.5991, 0.1872, 0.5906], ["O", 0.3083, 0.3265, 0.6929], ["O", 0.2574, 0.3791, 0.97], ["O", 0.2911, 0.9909, 0.9652], ["O", 0.196, 0.8432, 0.7572], ["Er", 0.5379, 0.0112, 0.8778], ["Hf", 0.202, 0.8212, 0.5696], ["O", 0.5527, 0.9733, 0.393], ["O", 0.3216, 0.3101, 0.1968], ["O", 0.6935, 0.4793, 0.9107], ["O", 0.0176, 0.6872, 0.662], ["O", 0.2095, 0.6432, 0.4675], ["O", 0.428, 0.5078, 0.494], ["O", 0.9393, 0.9745, 0.6963]]}, "structure_after_r2scan": {"lattice_angstrom": [[10.525, -0.065, 0.158], [-0.065, 10.242, 0.17], [0.158, 0.17, 10.522]], "sites_fractional": [["O", 0.2662, 0.7886, 0.2699], ["Er", 0.0744, 0.9993, 0.8429], ["O", 0.4621, 0.5422, 0.9965], ["O", 0.5031, 0.7592, 0.2105], ["Hf", 0.7652, 0.3214, 0.3183], ["O", 0.9355, 0.3589, 0.1855], ["O", 0.9401, 0.6162, 0.3997], ["O", 0.085, 0.4222, 0.6241], ["Hf", 0.9521, 0.1803, 0.0837], ["O", 0.902, 0.0224, 0.991], ["Hf", 0.1527, 0.0022, 0.3166], ["Hf", 0.3674, 0.8634, 0.0966], ["O", 0.5267, 0.6054, 0.739], ["O", 0.5862, 0.2375, 0.2681], ["Hf", 0.6758, 0.6922, 0.244], ["Hf", 0.1401, 0.6827, 0.8728], ["O", 0.4352, 0.2099, 0.5016], ["Er", 0.8635, 0.5109, 0.0485], ["O", 0.7268, 0.4993, 0.2324], ["O", 0.7352, 0.6987, 0.0532], ["O", 0.7418, 0.8645, 0.553], ["O", 0.3056, 0.0307, 0.1982], ["Er", 0.9278, 0.1624, 0.5797], ["O", 0.3846, 0.7767, 0.5443], ["O", 0.4459, 0.217, 0.9306], ["Hf", 0.2925, 0.1772, 0.0487], ["Hf", 0.2583, 0.4924, 0.5927], ["O", 0.5887, 0.3638, 0.7003], ["O", 0.5128, 0.0191, 0.6633], ["O", 0.7458, 0.1601, 0.4832], ["O", 0.5421, 0.0067, 0.0892], ["Hf", 0.8936, 0.8426, 0.0769], ["Hf", 0.3961, 0.6816, 0.3726], ["O", 0.0241, 0.5292, 0.9053], ["Hf", 0.2441, 0.1819, 0.5612], ["O", 0.0681, 0.8528, 0.427], ["O", 0.4809, 0.8146, 0.9438], ["Hf", 0.605, 0.5364, 0.5811], ["O", 0.6826, 0.148, 0.78], ["O", 0.2453, 0.3462, 0.437], ["O", 0.1522, 0.5139, 0.2402], ["O", 0.2524, 0.9953, 0.5003], ["O", 0.1063, 0.1641, 0.7009], ["Hf", 0.9371, 0.5249, 0.5648], ["O", 0.8639, 0.3443, 0.6772], ["O", 0.7571, 0.8729, 0.2266], ["O", 0.892, 0.3026, 0.945], ["O", 0.7763, 0.6015, 0.632], ["Hf", 0.0748, 0.7007, 0.2907], ["O", 0.9589, 0.6689, 0.1455], ["Hf", 0.6377, 0.0421, 0.2381], ["Hf", 0.0851, 0.3373, 0.3142], ["O", 0.9272, 0.3541, 0.4311], ["O", 0.4244, 0.5254, 0.2622], ["O", 0.1167, 0.1727, 0.9602], ["O", 0.7123, 0.8083, 0.8153], ["O", 0.9876, 0.8022, 0.9069], ["O", 0.806, 0.1479, 0.2161], ["Er", 0.1038, 0.3495, 0.8281], ["Hf", 0.7491, 0.3239, 0.8217], ["O", 0.0415, 0.9, 0.1904], ["O", 0.2559, 0.5653, 0.7655], ["Hf", 0.8504, 0.805, 0.6871], ["Hf", 0.5572, 0.877, 0.5458], ["Er", 0.427, 0.4131, 0.8398], ["Hf", 0.6009, 0.6705, 0.9058], ["O", 0.6353, 0.3842, 0.4573], ["Hf", 0.3091, 0.5049, 0.1084], ["O", 0.1039, 0.1757, 0.2041], ["O", 0.2438, 0.6934, 0.0327], ["O", 0.5942, 0.686, 0.4324], ["Hf", 0.4451, 0.3454, 0.3517], ["O", 0.0864, 0.1561, 0.4383], ["Hf", 0.5995, 0.1945, 0.5968], ["O", 0.3031, 0.3226, 0.6968], ["O", 0.2533, 0.3812, 0.9731], ["O", 0.3074, 0.997, 0.959], ["O", 0.1922, 0.8473, 0.7561], ["Er", 0.5229, 0.0228, 0.8786], ["Hf", 0.1892, 0.8136, 0.5704], ["O", 0.5431, 0.9715, 0.3888], ["O", 0.335, 0.3093, 0.1952], ["O", 0.7038, 0.4866, 0.9114], ["O", 0.0183, 0.6906, 0.6508], ["O", 0.2059, 0.6374, 0.4643], ["O", 0.4282, 0.5058, 0.4985], ["O", 0.94, 0.9763, 0.6883]]}, "run_times": ["r²SCAN and HSE06 on the channel's crystal in our DFT code (4 atoms): 11 s on 16 vCPUs (Intel Xeon).", "melt, quench and vibrations of the glass with PET-MAD, 6 runs (87 atoms): 873 to 2,507 s each on 4 vCPUs (AMD EPYC, Intel Xeon).", "r²SCAN relaxation of the glass in our DFT code, 6 runs (87 atoms): 126 to 917 s each on 16 vCPUs (AMD EPYC, Intel Xeon).", "levels of the glass in our DFT code, once with HSE06 and twice with dielectric-dependent PBE0, 6 runs (87 atoms): 383 to 683 s each on 16 vCPUs (Intel Xeon).", "melt and quench of the insulator on the channel with PET-MAD, 10 runs (293 atoms): 620 to 1,708 s each on 16 vCPUs (AMD EPYC, Intel Xeon).", "r²SCAN relaxation of the stack in our DFT code, 10 runs (383 atoms): 606 to 1,293 s each on 16 vCPUs (Intel Xeon)."]}